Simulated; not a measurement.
{"property": "core-level binding energies and their shifts (XPS)", "surface": "amorphous SiO₂ with 4.1 Si–CH₃ per nm²", "species": "AlEt3 (triethylaluminium), after a reaction on the surface. It is split into C4H10Al (bonded to the surface's O) and C2H5 (bonded to the surface's Si). Within the adsorbate 1 Al–C bond opened. Within the slab 1 Si–O bond opened.", "structure_from": "r²SCAN+rVV10 in our DFT code relaxed it, after a search with a learned potential. That search was for the whole adsorbate and met this product on the way, so other products may lie lower, and the barrier to it wasn't calculated. In that functional it lies at -1.77 eV from the clean slab and the free adsorbate.", "series": ["Core levels of the products of the adsorption of compounds of Al on amorphous SiO₂ with 4.1 Si–CH₃ per nm², changing the ligands", "Core levels of the products of the adsorption of AlEt3 on the metals, nitrides and oxides that meet in selective deposition, changing the surface", "Core levels of the products of the adsorption of AlEt3 on amorphous SiO₂, changing how the surface is ended"], "slab": "The slab was cut from a glass that the learned potential PET-MAD-S 1.6 quenched from the melt, and that r²SCAN+rVV10 relaxed to zero stress. Its lower part is held, and the cut bonds there are capped with H or OH. That potential chose which silanols to condense, and annealed the top, and r²SCAN+rVV10 then chose among several forms. CH₃ took the place of every silanol's OH, and one Si bears two. Here its cell has 54 O, 29 Si, 39 H, 12 C and Al in all, on 1.45 nm², which makes 0.69 of the added species per nm². This is one patch of 1.5 nm² of one glass, whose sites differ from each other and from other patches'. It has strained small rings, and hollows about 5 Å deep. Its CH₃ are crowded, so taking one off can also release strain.", "definition": "A binding energy is the energy that takes one electron out of that atom's core shell, with the other electrons relaxed and the nuclei held, as in the main line of an X-ray photoelectron spectrum (XPS). It counts from the clean face's vacuum level, with the substrate's own lines held where they are on the clean face, as spectra are aligned in practice. A measured spectrum counts from the sample's Fermi level, and so lies several eV lower, so it's the distances between the lines here, the substrate's included, that compare with one. A shift is this line less the other, so that a positive one is a higher binding energy. Its initial-state part is the change in the depth of the shell's Kohn–Sham level without a hole, and its final-state part is the rest, which is negative where the hole is better screened. Satellites, multiplets and vibrations are left out.", "method": "Plane-wave PAW DFT in VASP 6.6.1, in r²SCAN, HSE06 and PBEsol, all on that one structure, with a cutoff of 450 eV, real-space projectors, Gaussian smearing of 0.05 eV, the Γ point, and the Coulomb kernel cut off across the vacuum. The PAW files are O, Si_GW, H, C and Al_GW. Each energy is the difference of two self-consistent total energies, with and without the hole (ΔSCF). The hole is spherical and has no spin, and the rest of the core is frozen. The runs have no spin. The electron leaves the slab. Our own classical correction turns the thin slab, with a hole in every cell, into a thick solid with one hole. It treats the hole as a charge in a layered dielectric (after Komsa and Pasquarello, Phys. Rev. Lett. 110, 095505, 2013), whose permittivity is the slab's own answer to a field in r²SCAN. With a hole the bands' fillings are held, with few or no empty bands, so VASP's warnings of too few bands and of their order are expected. The energy is minimised until a step gains under 3 meV, or for at most 16 steps (twice, if those still gain over 30), in PBEsol from the ground state's orbitals, and then in each other functional from the last one's. That aims at the state which grows out of the ground state, though where the hole pulls an empty level down, electrons can drift into it. Charges are Bader's, from critic2, and count the hole's own. They're only a rough guide to a shift, since a hole makes its atom's basin swell, and the border between two atoms of one element moves easily. So a species' gain of Bader electrons overstates what the hole draws from the slab, most of all where its atom is bonded to the surface. A bond here is a distance within about 0.4 Å of the sum of two covalent radii. For H that is 0.3 Å, so a line's fragment may be named without an H that bridges to the surface.", "scale": "The calculation gives only differences, so each functional is made to match one measured line of each element, which no shift depends on: Al 2p3/2 at 72.7 eV from the Fermi level in aluminium (as given by Preobrajenski et al., 2021), with HSE06 made to match r²SCAN on AlCl3 gas instead; C 1s at 290.84 eV in CH4 gas (as given by Wang and Chong, 2025); Si 2p3/2 at 107.1 eV in SiH4 gas (our estimate from the 107.3 eV that Ozaki et al., 2016 give for Si 2p, which we take for the doublet's centre); O 1s at 539.9 eV in H2O gas (as given by Ozaki et al., 2016). ", "known_errors": "Our lab check was on OH, water and small molecules on oxides, half of them on TiO₂. r²SCAN missed 14 measured shifts between two lines of one element in one sample by 0.30 eV on average, or 11% of their mean size (HSE06 by 0.31 eV and PBEsol by 0.29 eV), and by 1.1 at most, and had the right sign in 14 of the 14 of 0.2 eV or more. It missed 4 distances between lines of unlike elements by 0.34 eV on average, or 0.16% (HSE06 by 0.26 eV and PBEsol by 0.53 eV), and by 0.5 at most. That met our own marks. It had no case like this one, with such a species on this sort of substrate, so these values' errors may be larger. The scale of Al is set in a metallic crystal, and carries over to other materials less well. On such scales r²SCAN's binding energies of gases were off from measurements by -0.1 to +0.1 eV for Sn, -1.2 to -0.3 eV for Ti, -1.1 to -0.3 eV for Cr, +0.3 to +0.4 eV for Fe and +0.2 to +0.9 eV for Co (at most 0.3%), and no other element was tested. A distance between such a line and another element's has that error too, and shifts between like compounds should be surer. On the molecules by which we chose the PAW files, r²SCAN's shifts differed on average from those of all-electron PySCF, whose whole core relaxes, by 0.15 eV for Al (6%; 6 molecules; 0.09 eV in the final-state part alone), 0.05 eV for C (1%; 10 molecules; 0.03 eV in the final-state part alone), 0.18 eV for Si (7%; 6 molecules; 0.11 eV in the final-state part alone) and 0.03 eV for O (2%; 8 molecules; 0.05 eV in the final-state part alone). In tests on a few insulators and semiconductors, a line moved by 0.03 eV on average and 0.16 at most with the holes twice as far apart, at the same coverage (21 holes, in PBEsol); by 0.03 eV on average and 0.10 at most with a thicker slab (9 holes, in PBEsol); by 0.01 eV on average and 0.08 at most with a finer k-mesh (15 holes, in PBEsol); by 0.03 eV on average and 0.13 at most with a cutoff of 600 eV and exact projectors (9 holes, in r²SCAN). Between our thin slabs of one compound, the distance of the substrate's own lines from each other varies by up to about 0.4 eV (0.7 in SrTiO₃). No shift of a surface species from a free molecule was checked against measurements, and such a one also has the error of the face's vacuum level. The lines are for this coverage, and include the field of the species in the other cells. In three PBEsol tests outside metals, a quarter of the coverage moved a line by 0.14 to 0.37 eV, or 14 to 27% of the species' change to the vacuum level. A line also depends on its structure: bonds 0.02 Å shorter moved one molecule's Hf 4f by 0.22 eV.", "substrate": {"about": "Its own lines are of a hole on one atom near the clean slab's middle, which is only 5 Å under its outermost atoms, moved by their initial-state shifts to the mean of that element's atoms there.", "binding_energy_eV": {"Si 2p3/2": {"r²SCAN": 108.09, "HSE06": 108.1, "PBEsol": 107.83}, "O 1s": {"r²SCAN": 537.34, "HSE06": 537.28, "PBEsol": 537.31}}, "standard_deviation_of_those_atoms'_levels_in_r²SCAN_eV": {"Si": 0.22, "O": 0.18}, "electronic_permittivity_in_the_slab's_middle_in_r²SCAN": 2.3, "change_of_the_vacuum_level_from_the_clean_face's_in_r²SCAN_eV": -0.21}, "lines": [{"line": "Al 2p3/2", "atom": "Al1", "which_is": "Al in C4H10Al, bonded to 2 C, and to O of the surface", "atoms_like_it_with_itself": 1, "bond_lengths_ang": {"C": [1.95, 1.96], "surface O": [1.7]}, "height_over_the_clean_face's_outermost_heavy_atom_ang": 1.1, "binding_energy_eV": {"r²SCAN": 79.12, "HSE06": 79.13, "PBEsol": 79.03}, "shifts": [{"from": "free AlEt3's Al bonded to 3 C", "eV": {"r²SCAN": 0.22, "HSE06": 0.25, "PBEsol": 0.15}, "initial-state_part_in_r²SCAN_eV": 0.74, "final-state_part_in_r²SCAN_eV": -0.52}], "in_r²SCAN": {"bader_charge_without_and_with_the_hole_e": [2.29, 2.39], "species'_gain_of_bader_electrons_with_the_hole": 0.21, "correction_for_the_hole's_images_already_included_eV": 2.53}}, {"line": "C 1s", "atom": "C2", "which_is": "C in C2H5, bonded to 2 H and C, and to Si of the surface", "atoms_like_it_with_itself": 1, "bond_lengths_ang": {"H": [1.09, 1.1], "C": [1.53], "surface Si": [1.88]}, "height_over_the_clean_face's_outermost_heavy_atom_ang": -0.3, "binding_energy_eV": {"r²SCAN": 289.41, "HSE06": 289.46, "PBEsol": 289.45}, "shifts": [{"from": "free AlEt3's C bonded to 2 H, C and Al", "eV": {"r²SCAN": 0.05, "HSE06": 0.07, "PBEsol": -0.03}, "initial-state_part_in_r²SCAN_eV": 0.77, "final-state_part_in_r²SCAN_eV": -0.72}], "in_r²SCAN": {"bader_charge_without_and_with_the_hole_e": [-0.68, -1.4], "species'_gain_of_bader_electrons_with_the_hole": 0.21, "correction_for_the_hole's_images_already_included_eV": 2.35}}, {"line": "C 1s", "atom": "C3", "which_is": "C in C4H10Al, bonded to 2 H, C and Al", "atoms_like_it_with_itself": 2, "bond_lengths_ang": {"H": [1.09, 1.1], "C": [1.54], "Al": [1.96]}, "height_over_the_clean_face's_outermost_heavy_atom_ang": 1.9, "binding_energy_eV": {"r²SCAN": 289.1, "HSE06": 289.17, "PBEsol": 289.19}, "shifts": [{"from": "free AlEt3's C bonded to 2 H, C and Al", "eV": {"r²SCAN": -0.27, "HSE06": -0.23, "PBEsol": -0.29}, "initial-state_part_in_r²SCAN_eV": 0.37, "final-state_part_in_r²SCAN_eV": -0.64}], "in_r²SCAN": {"bader_charge_without_and_with_the_hole_e": [-0.48, -1.32], "species'_gain_of_bader_electrons_with_the_hole": 0.09, "correction_for_the_hole's_images_already_included_eV": 2.59}}, {"line": "C 1s", "atom": "C4", "which_is": "C in C2H5, bonded to 3 H and C", "atoms_like_it_with_itself": 1, "bond_lengths_ang": {"H": [1.09, 1.09, 1.09], "C": [1.53]}, "height_over_the_clean_face's_outermost_heavy_atom_ang": 0.5, "binding_energy_eV": {"r²SCAN": 290.03, "HSE06": 290.06, "PBEsol": 289.99}, "shifts": [{"from": "free AlEt3's C bonded to 3 H and C", "eV": {"r²SCAN": -0.31, "HSE06": -0.29, "PBEsol": -0.38}, "initial-state_part_in_r²SCAN_eV": 0.43, "final-state_part_in_r²SCAN_eV": -0.74}], "in_r²SCAN": {"bader_charge_without_and_with_the_hole_e": [0.04, -1.11], "species'_gain_of_bader_electrons_with_the_hole": 0.12, "correction_for_the_hole's_images_already_included_eV": 2.41}}, {"line": "C 1s", "atom": "C5", "which_is": "C in C4H10Al, bonded to 3 H and C", "atoms_like_it_with_itself": 2, "bond_lengths_ang": {"H": [1.09, 1.09, 1.09], "C": [1.54]}, "height_over_the_clean_face's_outermost_heavy_atom_ang": 3.6, "binding_energy_eV": {"r²SCAN": 290.19, "HSE06": 290.22, "PBEsol": 290.19}, "shifts": [{"from": "free AlEt3's C bonded to 3 H and C", "eV": {"r²SCAN": -0.16, "HSE06": -0.13, "PBEsol": -0.17}, "initial-state_part_in_r²SCAN_eV": 0.37, "final-state_part_in_r²SCAN_eV": -0.53}], "in_r²SCAN": {"bader_charge_without_and_with_the_hole_e": [0.01, -1.08], "species'_gain_of_bader_electrons_with_the_hole": 0.09, "range_of_the_like_atoms'_initial-state_shifts_from_this_one_eV": [0.0, 0.08], "correction_for_the_hole's_images_already_included_eV": 2.74}}, {"line": "Si 2p3/2", "atom": "Si6", "which_is": "surface Si bonded to 2 O and C, and to C of the species", "atoms_like_it_with_itself": 1, "bond_lengths_ang": {"O": [1.64, 1.65], "C": [1.83], "species C": [1.88]}, "height_over_the_clean_face's_outermost_heavy_atom_ang": -2.2, "binding_energy_eV": {"r²SCAN": 106.53, "HSE06": 106.56, "PBEsol": 106.39}, "shifts": [{"from": "the substrate's own line", "eV": {"r²SCAN": -1.55, "HSE06": -1.54, "PBEsol": -1.44}, "initial-state_part_in_r²SCAN_eV": -1.23, "final-state_part_in_r²SCAN_eV": -0.32}], "in_r²SCAN": {"bader_charge_without_and_with_the_hole_e": [3.0, 2.54], "correction_for_the_hole's_images_already_included_eV": 2.25}}, {"line": "O 1s", "atom": "O7", "which_is": "surface O bonded to Si, and to Al of the species", "atoms_like_it_with_itself": 1, "bond_lengths_ang": {"Si": [1.61], "species Al": [1.7]}, "height_over_the_clean_face's_outermost_heavy_atom_ang": -0.5, "binding_energy_eV": {"r²SCAN": 536.33, "HSE06": 536.28, "PBEsol": 536.35}, "shifts": [{"from": "the substrate's own line", "eV": {"r²SCAN": -1.0, "HSE06": -1.0, "PBEsol": -0.96}, "initial-state_part_in_r²SCAN_eV": -0.82, "final-state_part_in_r²SCAN_eV": -0.18}], "in_r²SCAN": {"bader_charge_without_and_with_the_hole_e": [-1.63, -0.91], "correction_for_the_hole's_images_already_included_eV": 2.38}}], "agreement_of_the_functionals": {"shifts_whose_sign_they_agree_on": 6, "shifts_whose_sign_they_disagree_on": 0, "other_shifts_within_0.1_eV_of_zero_in_one_or_more": 1, "their_mean_span": "0.08 eV, or 16% of the shifts' mean size"}, "clean_face's_top_atoms'_binding_energies_in_r²SCAN_eV": ["C bonded to 3 H and Si, 0.7 Å deep: 289.31", "Si bonded to 3 O and C, 1.6 Å deep: 107.43", "O bonded to 2 Si, 1.6 Å deep: 537.11", "Si bonded to 2 O and 2 C, 1.8 Å deep: 106.66", "Si bonded to 4 O, 2.1 Å deep: 108.08"], "structure": {"about": "In Å, with z along the outward normal. The atoms with lines are numbered, and the rest of the species and the slab's nearest atoms follow.", "cell_ang": [[12.048, 0.0, 0.0], [-0.184, 12.041, 0.0], [0.0, 0.0, 25.0]], "atoms": ["Al1 0.00 0.00 0.00", "C2 -4.03 1.76 -1.41", "C3 1.22 1.27 0.85", "C4 -4.22 3.04 -0.59", "C5 -1.26 -0.80 2.52", "Si6 -4.27 1.81 -3.27", "O7 0.31 -0.50 -1.60", "H -5.14 3.55 -0.87", "H -4.27 2.82 0.48", "H -3.40 3.74 -0.74", "H -4.81 1.04 -1.12", "H -3.09 1.27 -1.14", "C -1.47 -0.81 1.00", "H -1.08 0.21 2.90", "H -2.12 -1.20 3.06", "H -0.39 -1.40 2.81", "H -1.64 -1.83 0.65", "H -2.40 -0.28 0.76", "C 2.35 0.56 1.62", "H 1.96 -0.10 2.40", "H 2.97 -0.05 0.95", "H 3.03 1.27 2.11", "H 1.65 1.95 0.11", "H 0.66 1.91 1.55", "Si 1.25 -0.54 -2.89", "O -4.71 0.28 -3.66", "O -2.95 2.11 -4.21", "C -5.54 3.05 -3.74", "H -1.92 2.70 -2.11", "H -2.69 -1.16 -1.41", "H 2.83 0.72 -1.55", "H -3.76 5.61 -2.20", "H -2.62 6.01 -0.91", "H 1.78 3.23 -1.94", "H -5.69 3.04 -4.82", "H -1.85 -0.24 -2.68", "H -5.20 4.06 -3.48", "H -6.49 2.89 -3.24", "H 1.77 4.35 -0.56", "O 1.20 -2.07 -3.52", "O 0.67 0.51 -4.02", "C -2.76 6.00 -1.99", "C -1.05 3.35 -2.17", "C 2.95 -0.03 -2.34", "C -2.45 -1.13 -2.48", "H -0.62 3.45 -1.17", "H -1.83 -1.99 -2.70", "C 2.11 4.21 -1.59"]}, "run_times": ["the ground state of a slab in VASP, in PBEsol and then r²SCAN and then HSE06, with its answer to a field (135 atoms): 1,052 s on 16 vCPUs (Intel Xeon).", "a core hole of a slab in VASP, in PBEsol and then r²SCAN and then HSE06, 7 runs (135 atoms): 603 to 831 s each on 16 vCPUs (AMD EPYC)."]}